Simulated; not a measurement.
{"molecule": "Zr(SiCl3)Cl3", "what": "The cross section and rate for the ionisation of trichloro(trichlorosilyl)zirconium by electrons, with its polarisability, in the gas", "formula": "Cl6SiZr", "ligands": {"SiCl3": "trichlorosilyl"}, "about": "Each species is calculated as one molecule in vacuum, in its lowest form found. Molecules are chosen to fill series, and some have never been made.", "series": ["The ions of M(SiCl3)Cl3, in the gas", "The ions of ZrCl3X, in the gas"], "method": {"structure": "The lowest form found of the neutral, a singlet, from starts that the learned potential OrbMol-v2 proposed. It was relaxed in ωB97X-D3(BJ), in PySCF.", "cross_section": "The binary-encounter-Bethe (BEB) model of Kim and Rudd (Phys. Rev. A 50, 3954), a formula with no fitted constant, on the binding and kinetic energies of Hartree–Fock orbitals from PySCF 2.15.1. Those are in def2-TZVP. The level with the largest share (96%) of the orbital that ωB97X-D3(BJ)'s ion lacks is moved to ωB97M-V's vertical ionisation energy, as is any that lies above that, and the others keep Hartree–Fock's energies, which are often too deep. The rates depend strongly on those levels, so they're rougher than the peak. It's the total over all the ions that a collision gives, but leaves out excitation followed by autoionisation. Orbitals of like energies are listed together. Atoms beyond Ne have that basis uncontracted, and SBKJC core potentials, after Huo and Kim (Chem. Phys. Lett. 319, 576). Ionisation from those cores is left out.", "on_G₀W₀'s_levels": "The same sum, on ωB97X-D3(BJ)'s orbitals in that basis, with their binding energies from PySCF's G₀W₀ (density-fitted, by analytic continuation), and with no level moved. Each estimates a band of the photoelectron spectrum, without spin–orbit coupling, though beyond about 20 eV a real band often breaks up into satellites. Levels that DFT puts deeper than 40 eV only keep DFT's energies, and are marked so. A level's make-up is Löwdin's, in the free atoms' orbitals.", "dipole_and_polarisability": "ωB97M-V without its VV10 term, in PySCF, with all electrons in x2c-TZVPPall and diffuse functions. The polarisability is the electronic part alone, from the dipole in small static fields."}, "checks_against_measurements": ["On 1 measured peak cross section of a transition metal's compound, BEB on Hartree–Fock's levels is off by 0.30 Å² (2.0%), but that is too few to judge. BEB on G₀W₀'s levels is off by 9.7%.", "The rates, and the cross sections away from the peak, aren't checked.", "On 23 measured first photoelectron bands of transition metals' compounds (mostly closed shells), G₀W₀ is off by a mean of 0.25 eV (2.6%) and at most 0.7 eV, which passes the limit of 5% that was set beforehand. Their deeper levels aren't checked.", "On 16 measured polarisabilities (of hydrides, halides, three metallocenes and OsO4), ωB97M-V is off by a mean of 0.31 Å³ (3.6%), which passes the limit of 6% that was set beforehand, as do its trends. It had no case like this one, so this counts as unchecked."], "vertical_ionisation_energy_eV": {"ωB97M-V": 9.79, "PBE0-D3(BJ)": 9.58, "r²SCAN-D4": 9.39, "B2GP-PLYP-D3(BJ)": 9.69}, "Hartree–Fock_orbitals_[binding_eV,kinetic_eV,electrons]": [[10.8, 24.3, 2, "moved to the ionisation energy"], [12.6, 24.9, 2], [12.9, 24.3, 4], [13.3, 23.5, 2], [13.7, 22.6, 10], [14.1, 22.6, 4], [14.9, 20.6, 2], [14.9, 25.9, 4], [15.3, 22.5, 2], [15.6, 21.4, 4], [19.2, 16.8, 2], [29.9, 16.3, 6], [30.1, 14.8, 4], [31.2, 12.4, 2], [44.2, 40.4, 6], [71.6, 27.8, 2]], "BEB_cross_section_Å²": {"10 eV": 0.0328, "12 eV": 0.365, "15 eV": 2.12, "20 eV": 8.15, "30 eV": 16.1, "50 eV": 22.4, "70 eV": 23.6, "100 eV": 22.8, "200 eV": 17.7, "500 eV": 10.2, "1000 eV": 6.14}, "its_peak": {"eV": 72, "Å²": 23.6}, "BEB_rate_coefficient_for_Maxwellian_electrons_m³_per_s": {"kT = 2 eV": {"value": 3.5e-16, "with_the_methods'_highest_and_lowest_ionisation_energies": [3.5e-16, 3.9e-16]}, "kT = 3 eV": {"value": 3.5e-15, "with_the_methods'_highest_and_lowest_ionisation_energies": [3.5e-15, 3.7e-15]}, "kT = 5 eV": {"value": 2.7e-14, "with_the_methods'_highest_and_lowest_ionisation_energies": [2.7e-14, 2.8e-14]}, "kT = 10 eV": {"value": 1.6e-13, "with_the_methods'_highest_and_lowest_ionisation_energies": [1.6e-13, 1.6e-13]}}, "on_G₀W₀'s_levels": {"G₀W₀_levels_[binding_eV,kinetic_eV,electrons,make-up]": [[9.9, 25.2, 2, "45% Cl 3p, 22% Zr 4d"], [11.7, 25.3, 2, "100% Cl 3p"], [12.1, 24.5, 4, "99% Cl 3p"], [12.4, 23.9, 2, "100% Cl 3p"], [12.7, 22.9, 10, "96% Cl 3p"], [13.1, 23.2, 4, "86% Cl 3p"], [13.7, 21.4, 2, "73% Cl 3p"], [13.7, 26.1, 4, "78% Cl 3p"], [14.1, 21.7, 2, "78% Cl 3p"], [14.6, 21.3, 4, "78% Cl 3p"], [17.5, 16.8, 2, "51% Cl 3p, 28% Si 3s"], [25.1, 16.3, 6, "89% Cl 3s"], [25.3, 15.0, 4, "85% Cl 3s"], [26.3, 12.3, 2, "75% Cl 3s"], [38.9, 40.3, 6, "97% Zr 4p"], [63.1, 27.9, 2, "97% Zr 4s", "DFT's"]], "BEB_cross_section_Å²": {"10 eV": 0.00942, "12 eV": 0.35, "15 eV": 3.59, "20 eV": 10.5, "30 eV": 19.4, "50 eV": 26.0, "70 eV": 27.1, "100 eV": 25.8, "200 eV": 19.9, "500 eV": 11.3, "1000 eV": 6.78}, "its_peak": {"eV": 68, "Å²": 27.1}, "BEB_rate_coefficient_for_Maxwellian_electrons_m³_per_s": {"kT = 2 eV": 4.9e-16, "kT = 3 eV": 4.8e-15, "kT = 5 eV": 3.5e-14, "kT = 10 eV": 1.9e-13}, "agreement": "Its first level, at 9.94 eV, is 1% above ωB97M-V's vertical ionisation energy. Its peak is 15% above that on Hartree–Fock's levels, and its rate at kT = 3 eV is 37% above theirs."}, "in_ωB97M-V": {"dipole_moment_D": 2.13, "mean_polarisability_Å³": 22.8}, "atoms_in_ωB97X-D3(BJ)_Å": "Zr 0.000 0.000 0.000; Cl -2.794 -2.737 -0.091; Si -1.578 -1.686 -1.358; Cl -0.472 -3.034 -2.430; Cl -2.772 -0.666 -2.673; Cl -1.533 1.330 1.097; Cl 1.222 -1.425 1.340; Cl 1.184 1.037 -1.686", "run_times": ["ωB97X-D3(BJ) relaxations of a neutral species, with its vibrations, and its single points in four functionals and with spin–orbit coupling, and its ions at that structure, its Hartree–Fock orbitals and its dipole in small fields, in PySCF (8 atoms): 1,027 s on 8 vCPUs (AMD EPYC).", "ωB97X-D3(BJ) single points of a neutral and its cation, with the neutral's Hartree–Fock orbitals and G0W0 levels, in PySCF (8 atoms): 328 s on 8 vCPUs (AMD EPYC)."]}